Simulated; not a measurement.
{"guest": "P", "face": "CoSi₂(110)", "about": "P in place of Si, from the face inwards. That bears on whether it gathers at the face of a growing film of CoSi2, or is buried in it. The face was cut from the crystal with a = 5.35 Å, with Co and Si outermost.", "method": "Plane-wave PAW DFT in VASP 6.6.1, with its usual datasets at 450 eV. rev-vdW-DF2 made the structures, from the proposals of the learned potential PET-MAD. RPBE, BEEF-vdW and r²SCAN+rVV10 are single points on those, with all lengths scaled to each one's own lattice. The face is an ideal one, in a small cell with no other defect, and energies are electronic unless they say otherwise. The slab is Co24Si48, 9.5 Å thick with its lowest 24 atoms held, in a cell of 0.81 nm² by 23 Å. Its k-mesh is 2×2 shifted for structures and 4×4 shifted for energies, which are extrapolated from a Gaussian smearing of 0.2 eV, and have a dipole correction. The slab's runs have no spin, and each state was tested for a magnet from one start in rev-vdW-DF2. Against rev-vdW-DF2's, lengths are +0.7% in RPBE, +0.2% in BEEF-vdW, -0.7% in r²SCAN+rVV10. The guest is counted from PH3 less 3/2 H2, in the gas, and the atom that it replaces from solid Si, which needn't be in equilibrium with this compound.", "search": "One Si atom was replaced in each of 3 of its planes. At each site, PET-MAD relaxed 32 starts up to 1.5 Å off the site, and DFT the lowest one or two that stayed within 2.4 Å of it and left the other atoms on theirs. Any structure in which whole planes of the film had slid was set aside, even if lower, since these values are for the unfaulted film. The guest may be lower between the atoms, on top of the face, or where a neighbour has filled the site, none of which is sought here, and nor is any barrier.", "known_errors": ["Our check against measurements, mostly quoted ones, had only lone atoms in pure metals, with no halogen and only two on a lattice site. It added the interstitials' zero-point energies. For the deepest H's energy against the enthalpy of solution in the bulk, in 14 cases (H), rev-vdW-DF2 was off by a mean 0.11 eV (24% of their mean size), and by 21% in the changes between them, which met our mark. The first figure is 42% in RPBE, 52% in BEEF-vdW and 23% in r²SCAN+rVV10. For the face's state against the deepest, beside the enthalpy of segregation, in 15 cases (C, S, Si and H), rev-vdW-DF2 was off by a mean 0.29 eV (23% of their mean size), and by 56% in the changes between them, which missed our mark. The first figure is 25% in RPBE, 25% in BEEF-vdW and 30% in r²SCAN+rVV10. Those on a lattice site were off by 0.70 eV (50%) and 0.75 eV (79%), against measurements that we had marked beforehand as weak.", "In random samples, the differences between a case's states and tops moved by a mean 0.01 eV (1% of their mean size) and at most 0.10 eV, in 174 cases, with two more k-points each way in rev-vdW-DF2. Lone atoms' formation energies then moved by a mean 0.01 eV (1% of their mean size) and at most 0.14 eV, in 171 cases. The Bader charges' grid wasn't tested.", "Our DFT code, a second code with its own datasets, differed on the energies between states and tops by a mean 0.02 eV (1% of their mean size) and at most 0.14 eV, in 122 cases, and in r²SCAN+rVV10 by a mean 0.02 eV (1% of their mean size) and at most 0.15 eV, in 122 cases. It didn't repeat the formation energies.", "On lattice sites, a larger slab moved those differences in rev-vdW-DF2 by a mean 0.11 eV (13% of their mean size) and at most 0.53 eV, in 18 cases, and the formation energies by a mean 0.09 eV (5% of their mean size) and at most 0.59 eV, in 20 cases.", "Between the atoms, a larger slab moved those differences in rev-vdW-DF2 by a mean 0.08 eV (4% of their mean size) and at most 0.37 eV, in 9 cases, and the formation energies by a mean 0.05 eV (4% of their mean size) and at most 0.20 eV, in 9 cases.", "With three times the starts, on the same potential, 1 of 119 states and 1 of 15 tops were new or over 0.05 eV lower."], "sites": [{"site_under_the_outermost_atoms_Å": 0.0, "the_guest_lies": "in the site", "formation_energy_eV": {"rev-vdW-DF2": -0.69, "RPBE": -0.25, "BEEF-vdW": -0.57, "r²SCAN+rVV10": -0.63, "range": "0.44 eV, 82% of their mean size", "signs": "agree"}, "energy_over_that_at_3.8_Å_eV": {"rev-vdW-DF2": -0.49, "RPBE": -0.52, "BEEF-vdW": -0.53, "r²SCAN+rVV10": -0.52, "range": "0.04 eV, 8% of their mean size", "signs": "agree"}, "in_rev-vdW-DF2": {"move_off_the_site_Å": 0.13, "height_over_the_clean_face's_outermost_atoms_Å": 0.03, "nearest_neighbours_Å": {"Co": [2.3, 2.31, 2.31], "Si": [2.47, 2.71, 2.71, 2.81]}, "bader_charge_e": -0.42, "largest_move_of_a_film_atom_Å": 0.09, "it_and_its_neighbours_Å": "P 0.00 0.00 0.03; Co -0.68 -0.97 -1.94; Co -0.71 2.20 -0.02; Co 2.31 0.06 -0.02; Si -1.42 -2.02 0.01; Si -1.48 1.19 -1.90; Si 1.62 -1.01 -1.90; Si 1.62 2.29 -0.05"}}, {"site_under_the_outermost_atoms_Å": 1.9, "the_guest_lies": "in the site", "formation_energy_eV": {"rev-vdW-DF2": -0.16, "RPBE": 0.34, "BEEF-vdW": 0.03, "r²SCAN+rVV10": -0.04, "range": "0.50 eV, 351% of their mean size", "signs": "differ"}, "energy_over_that_at_3.8_Å_eV": {"rev-vdW-DF2": 0.04, "RPBE": 0.07, "BEEF-vdW": 0.07, "r²SCAN+rVV10": 0.08, "range": "0.04 eV, of values near zero", "signs": "agree"}, "in_rev-vdW-DF2": {"move_off_the_site_Å": 0.02, "height_over_the_clean_face's_outermost_atoms_Å": -1.88, "nearest_neighbours_Å": {"Co": [2.2, 2.24, 2.24, 2.27]}, "bader_charge_e": -0.21, "largest_move_of_a_film_atom_Å": 0.12, "it_and_its_neighbours_Å": "P 0.00 0.00 -1.88; Co -0.73 -1.03 -0.09; Co -0.75 2.12 -1.96; Co 2.24 0.00 -1.96; Co -0.75 -1.06 -3.75"}}, {"site_under_the_outermost_atoms_Å": 3.8, "the_guest_lies": "in the site", "formation_energy_eV": {"rev-vdW-DF2": -0.21, "RPBE": 0.27, "BEEF-vdW": -0.05, "r²SCAN+rVV10": -0.11, "range": "0.48 eV, 300% of their mean size", "signs": "differ"}, "in_rev-vdW-DF2": {"move_off_the_site_Å": 0.04, "height_over_the_clean_face's_outermost_atoms_Å": -3.84, "nearest_neighbours_Å": {"Co": [2.21, 2.25, 2.25, 2.25], "Si": [2.68, 2.68]}, "bader_charge_e": -0.26, "largest_move_of_a_film_atom_Å": 0.12, "it_and_its_neighbours_Å": "P 0.00 0.00 -3.84; Co -0.74 -1.05 -2.04; Co -0.76 -1.07 -5.67; Co 2.25 0.00 -3.79; Co -0.75 2.12 -3.79; Si 1.56 -1.10 -5.71; Si -1.56 1.11 -5.71"}}], "run_times": ["rev-vdW-DF2 single points on a crystal at several volumes in VASP, 2 runs (2 to 3 atoms): 390 to 395 s each on 16 vCPUs (AMD EPYC).", "RPBE single points on a crystal at several volumes in VASP, 2 runs (2 to 3 atoms): 23 to 37 s each on 16 vCPUs (AMD EPYC).", "BEEF-vdW single points on a crystal at several volumes in VASP, 2 runs (2 to 3 atoms): 395 to 445 s each on 16 vCPUs (AMD EPYC).", "r²SCAN+rVV10 single points on a crystal at several volumes in VASP, 2 runs (2 to 3 atoms): 148 to 367 s each on 16 vCPUs (AMD EPYC).", "a search with the learned potential PET-MAD, 4 runs (72 atoms): 59 to 133 s each on 16 vCPUs (AMD EPYC, Intel Xeon).", "rev-vdW-DF2 relaxation of a slab in VASP, with the learned potential PET-MAD choosing the steps, 5 runs (72 atoms): 321 to 447 s each on 16 vCPUs (AMD EPYC, Intel Xeon).", "rev-vdW-DF2 single point on a slab in VASP, with Bader's charges by critic2, 4 runs (72 atoms): 417 to 738 s each on 16 vCPUs (AMD EPYC).", "RPBE, BEEF-vdW and r²SCAN+rVV10 single points on a slab in VASP, 4 runs (72 atoms): 2,186 to 3,585 s each on 16 vCPUs (AMD EPYC, Intel Xeon).", "rev-vdW-DF2 test for spin in VASP, 4 runs (72 atoms): 674 to 1,256 s each on 16 vCPUs (AMD EPYC, Intel Xeon).", "rev-vdW-DF2 relaxation of a molecule, and its single points in four functionals, in VASP, 2 runs (2 to 4 atoms): 132 to 197 s each on 16 vCPUs (AMD EPYC)."]}